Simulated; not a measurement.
{"formula": "C19H20O", "space_group": "Cmc2_1", "property": "refractive index and optical absorption", "method": {"name": "r²SCAN+rVV10 by independent particles, moved to HSE06's gap, without excitons, local fields, phonons or spin–orbit coupling", "program": "dft", "known_error": "In our tests on three crystals of molecules or rare-gas atoms the refractive index was 6 to 9% too high, partly because their relaxed cells are denser than the measured ones."}, "notes": ["Local fields, which are strong in a molecule or a molecular ion, would lower the index most along its bonds, and can halve the birefringence, though they hardly changed a carbonate's.", "The onsets rest on HSE06's gap, which is too narrow in such crystals, and leave out excitons, which lower a real edge and so take back much of that error, or reverse it. In our two tests, that gap lay 0.3 and 0.4 eV above the measured edge of absorption.", "Coordinates of k are in the reciprocal axes of the conventional cell.", "The remaining notes are on the crystal's structure and ground state.", "In a crystal of molecules, the gap in r²SCAN+rVV10 was typically 35 to 45% narrower than by G₀W₀ in our tests."], "values": {"refractive_index_at_long_wavelengths": 1.76, "electronic_permittivity": 3.11, "refractive_index_at_589_nm": 1.82, "refractive_index_at_589_nm_by_polarisation": {"along a": 1.97, "along b": 1.72, "along c": 1.74}, "birefringence_at_long_wavelengths": 0.201, "birefringence_at_589_nm": 0.25, "abbe_number": 18, "onset_of_direct_absorption_at_1_per_μm_eV": 4.38, "onset_above_band_gap_eV": 0.0, "onset_of_direct_absorption_at_10_per_μm_eV": 4.38, "direct_absorption_at_589_nm_per_μm": 0, "efficiency_of_an_ideal_solar_cell_0.5_μm_thick_by_direct_absorption_percent": 0.0}, "structure": {"cell": {"a": 13.526, "b": 14.812, "c": 7.113}, "sites": [["C", "4a", 0, 0.1376, 0], ["C", "4a", 0, 0.1933, 0.1802], ["C", "4a", 0, 0.1878, 0.8101], ["C", "4a", 0, 0.2919, 0.7933], ["C", "4a", 0, 0.3194, 0.5855], ["C", "8b", 0.0538, 0.394, 0.0352], ["C", "8b", 0.087, 0.3336, 0.8963], ["C", "8b", 0.092, 0.0769, 1.0014], ["C", "8b", 0.1211, 0.4402, 0.1473], ["C", "8b", 0.1871, 0.3198, 0.8663], ["C", "8b", 0.2215, 0.4259, 0.1174], ["C", "8b", 0.2546, 0.3668, 0.9782], ["H", "4a", 0, 0.147, 0.2999], ["H", "4a", 0, 0.3929, 0.5741], ["H", "8b", 0.0654, 0.2358, 0.1929], ["H", "8b", 0.0653, 0.2931, 0.5145], ["H", "8b", 0.0926, 0.0324, 0.8796], ["H", "8b", 0.0897, 0.0349, 0.127], ["H", "8b", 0.0968, 0.4861, 0.2567], ["H", "8b", 0.1603, 0.1164, 1.0032], ["H", "8b", 0.1666, 0.1427, 0.4582], ["H", "8b", 0.2129, 0.2733, 0.7588], ["H", "8b", 0.2255, 0.0387, 0.704], ["O", "4a", 0, 0.1428, 0.6672]], "relaxed_in": "r²SCAN+rVV10", "starting_structure": "a measured one from the Crystallography Open Database"}, "ground_state": {"method": "r²SCAN+rVV10", "program": "dft", "energy_above_hull_meV_per_atom": 128, "magnetic_order": "none"}, "notes_on_the_results": {"notes": ["Every transition is moved up by 0.68 eV, which makes the least direct gap 4.38 eV, as in HSE06. That is also its band gap.", "The transition across r²SCAN+rVV10's least direct gap, at a point near k = (0, 0.11, 0.46), is allowed: its Kane energy 2|p|²/m is 2.04 eV, as a mean over polarisations (6.1 along a, 0.00 along b and 0.00 along c). Several states lie at each end, and the Kane energy is summed over those at one end.", "Up to 11 eV, the mean ε₂, smoothed by 0.1 eV, has 6 peaks, of which the lowest in energy and the most prominent are 7.3 at 4.5 eV, 3.4 at 5.7 eV, 1.9 at 6.6 eV and 2.1 at 7.1 eV.", "The remaining notes are on the crystal's structure and ground state.", "Its volume ends 7% smaller than in the measured structure from which it began. The calculation leaves out thermal and zero-point expansion."]}, "run_times": {"this_property": ["HSE06 single point with band energies (80 atoms, 8 k-points, bands at 6 k-points): 64 s on 32 vCPUs (Intel Xeon).", "r²SCAN+rVV10 single point with independent-particle optics (80 atoms, 24 k-points, 12-point k-mesh for the optics, 283 bands, k·p interpolation between the k-points): 54 s on 16 vCPUs (Intel Xeon).", "r²SCAN+rVV10 single point with independent-particle optics (80 atoms, 24 k-points, 1 k-point for the optics, 116 empty bands): 45 s on 16 vCPUs (Intel Xeon).", "Together these used 61 vCPU-minutes."]}}